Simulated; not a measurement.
{"formula": "Ba3Fe2TiO9", "space_group": "P6_3mc", "property": "lattice thermal conductivity", "of": {"temperature_K": 600}, "method": {"name": "the phonons' Boltzmann equation with three-phonon, four-phonon and isotope scattering but none by spins, and wave-like tunnelling between branches, on forces from r²SCAN+U", "program": "The DFT code, phono3py 4.13 and FourPhonon 1.3, with our own scripts for the force constants", "known_error": "In our test of r²SCAN near 300 K on 7 crystals with such strongly damped phonons, it was typically a factor of 1.4 from the measured value, and mostly too low. None of those was a metal or a magnet, or held hydrogen."}, "notes": ["The crystal is taken as perfectly ordered, and any mixing of its elements on one kind of site, as in a solid solution, would usually lower the conductivity, and greatly if their masses differ widely.", "The conductivity is a mean over directions, for the perfect lattice as it is at 0 K, whether or not that survives to this temperature.", "The force constants were fitted to the forces in 48 randomly displaced supercells, with Born charges found by perturbation theory with PBEsol+U, on the crystal as relaxed in that, with a U of 3.5 eV on Fe.", "The forces are those of the antiferromagnetic state that was calculated, at 0 K. Heat that the spins carry is left out, and so is their scattering of phonons. That scattering would lower the lattice's part, above all where the spins are disordered. In our test at 300 K, MnF₂, MnO and MnTe, and NiO and Fe₂O₃ with a U, came out at 0.7 to 1.4 times their measured conductivities, but Cr₂O₃ at 3.4 times.", "The strongest bonds set the cubic forces' share, which says little of a loosely held atom.", "The carriers' medians are weighted by the heat that each mode carries, and that of the free path needn't be the product of the other two. These medians follow whichever modes still carry the heat, so more scattering can raise them.", "Branches are counted from the lowest at each wavevector.", "The phonons' mesh has 147 wavevectors, and a listed mode's share of the heat is that of all its equivalent wavevectors together. The modes nearest Γ also stand for the longer waves that the mesh misses, so their shares, and those of the lowest frequencies, depend on the mesh.", "Tunnelling between branches is in the conductivity, and is left out of the shares of the heat and of the medians.", "An element's sites are numbered in the order in which the structure lists them.", "The heat capacity and the diffusivity too are the vibrations' alone.", "Wavevectors q are in the reciprocal axes of the conventional cell.", "The remaining notes are on the crystal's structure and ground state.", "In our tests on oxides, the gap in r²SCAN with a U missed measured ones by 0.5 eV on average, and was about as often too wide as too narrow.", "r²SCAN+U can choose the wrong magnetic order, or give one to a crystal that really has none."], "caution": "Some of these results are doubtful; see the notes after them.", "values": {"conductivity_W_per_m_K": 2.0, "conductivity_by_axis_W_per_m_K": {"a": 1.9, "b": 1.9, "c": 2.2}, "isotopically_pure_conductivity_W_per_m_K": 2.0, "conductivity_in_100_nm_grains_W_per_m_K": 1.8, "conductivity_by_axis_within_one_100_nm_grain_W_per_m_K": {"a": 1.7, "b": 1.7, "c": 2.0}, "frequency_below_which_heat_is_carried_in_100_nm_grains_cm-1": {"50%": 64, "90%": 277}, "percent_of_heat_by_the_lowest_three_branches_in_100_nm_grains": 51, "lattice_thermal_diffusivity_mm2_per_s": 0.66, "isochoric_heat_capacity_MJ_per_m3_K": 3.0, "heat_carriers": {"median_free_path_nm": 11, "median_speed_km_per_s": 3.0, "median_lifetime_ps": 2.8, "percent_of_heat_capacity_that_carries_half_the_heat": 0.48}, "frequency_below_which_heat_is_carried_cm-1": {"50%": 59, "90%": 250}, "percent_of_heat_by_frequency_cm-1": {"0 to 50": 28, "50 to 100": 50, "100 to 150": 4, "150 to 200": 5, "200 to 250": 4, "250 to 300": 2, "300 to 350": 2, "350 to 400": 2, "over 400": 4}, "percent_of_heat_by_branch": {"1": 16, "2": 23, "3": 15, "4": 5, "5": 16, "6": 1, "7 to 90": 25}, "modes_that_carry_the_most_heat": [{"branch": 2, "at": "q = (1/7, 0, 1/3)", "equivalent_wavevectors": 12, "frequency_cm-1": 46, "speed_km_per_s": 3.4, "lifetime_ps": 8.4, "percent_of_heat": 10.5}, {"branch": 3, "at": "q = (1/7, 0, 0)", "equivalent_wavevectors": 6, "frequency_cm-1": 59, "speed_km_per_s": 5.7, "lifetime_ps": 4.5, "percent_of_heat": 9.4}, {"branch": 5, "at": "q = (0, 0, 1/3)", "equivalent_wavevectors": 2, "frequency_cm-1": 52, "speed_km_per_s": 6.0, "lifetime_ps": 11, "percent_of_heat": 8.1}, {"branch": 5, "at": "q = (1/7, 0, 1/3)", "equivalent_wavevectors": 12, "frequency_cm-1": 71, "speed_km_per_s": 4.8, "lifetime_ps": 2.8, "percent_of_heat": 7.3}, {"branch": 1, "at": "q = (1/7, 0, 1/3)", "equivalent_wavevectors": 12, "frequency_cm-1": 41, "speed_km_per_s": 3.1, "lifetime_ps": 4.2, "percent_of_heat": 4.6}, {"branch": 2, "at": "q = (1/7, 0, 0)", "equivalent_wavevectors": 6, "frequency_cm-1": 34, "speed_km_per_s": 3.4, "lifetime_ps": 5.7, "percent_of_heat": 4.2}, {"branch": 1, "at": "q = (1/7, 0, 0)", "equivalent_wavevectors": 6, "frequency_cm-1": 29, "speed_km_per_s": 2.9, "lifetime_ps": 7.2, "percent_of_heat": 4.0}, {"branch": 4, "at": "q = (1/7, 0, 1/3)", "equivalent_wavevectors": 12, "frequency_cm-1": 64, "speed_km_per_s": 2.9, "lifetime_ps": 3.5, "percent_of_heat": 2.3}], "heat_capacity_weighted_anharmonic_linewidth_percent_of_frequency": 6.3, "cubic_forces_at_classical_thermal_displacements_percent_of_harmonic": 22, "four_phonon_percent_of_heat_carrying_phonons_scattering": 10, "tunnelling_percent_of_conductivity": 37}, "structure": {"cell": {"a": 5.699, "c": 13.914}, "sites": [["Ba", "2a", 0, 0, 0], ["Ba", "2b", "1/3", "2/3", 0.1519], ["Ba", "2b", "1/3", "2/3", 0.8338], ["Fe", "2a", 0, 0, 0.247], ["Fe", "2b", "1/3", "2/3", 0.5906], ["Ti", "2b", "1/3", "2/3", 0.3972], ["O", "6c", 0.1672, 0.8328, 0.3314], ["O", "6c", 0.1723, 0.8277, 0.6662], ["O", "6c", 0.48, 0.52, 0.5038]], "relaxed_in": "r²SCAN+U (U = 2.5 eV on Fe and 1.4 eV on Ti)", "starting_structure": "a calculated one from the Materials Project"}, "ground_state": {"method": "r²SCAN+U", "program": "dft", "energy_above_hull_meV_per_atom": 10, "magnetic_order": "antiferromagnetic"}, "notes_on_the_results": {"notes": ["The conductivity would be 7% higher without four-phonon scattering, and unchanged in the relaxation-time approximation.", "Our own correction for the longest sound waves, which phono3py's mesh samples poorly, gives 13% of the conductivity.", "The grains' walls are taken to scatter every phonon. The conductivity in grains includes 0.74 W/(m K) of tunnelling, which was calculated again with the walls' scattering added to the modes' widths. The values by axis within one grain include tunnelling.", "Tunnelling isn't calculated again for the mean values without four-phonon scattering and with one isotope of each element, but is held at 0.74 W/(m K).", "By the fitted force constants, the lowest optical mode at Γ is 66 cm⁻¹, moving the atoms mostly perpendicular to c, with 61% of its kinetic energy on Ba (38% on Ba3 and 23% on Ba2), 20% on Fe (15% on Fe1) and 12% on O; and the lowest mode of the waves that double the cell, at A, is 37 cm⁻¹, moving the atoms mostly perpendicular to c, with 60% of its kinetic energy on Ba (22% on Ba3 and 20% on Ba2), 18% on O and 16% on Fe. Under 40 cm⁻¹ the fit can be off by tens of cm⁻¹, and can hide a weak instability. A mode can be low because its atoms are heavy, so these shares needn't show which atom is held most loosely.", "At 600 K its phonons are strongly damped. Heat then also shifts their frequencies, which is left out, and can change the value by a third or more.", "A separate calculation of its harmonic spectrum, by frozen waves, found no imaginary mode at its own wavevectors."]}, "run_times": {"this_property": ["Drawing of randomly displaced supercells: 2 s on 4 vCPUs (AMD EPYC).", "r²SCAN+U single point, 52 runs (spin-polarised): from 38 s (120 atoms, 3 k-points) to 2.6 min (150 atoms, 6 k-points) on 16 vCPUs (AMD EPYC), summing to 74 min.", "PBEsol+U single point (30 atoms, 32 k-points, spin-polarised): 31 s on 4 vCPUs (AMD EPYC).", "PBEsol+U single point (30 atoms, 147 k-points, spin-polarised): 28 s on 16 vCPUs (AMD EPYC).", "PBEsol+U relaxation (30 atoms, 75 k-points, spin-polarised, 7 steps): 44 s on 16 vCPUs (AMD EPYC).", "PBEsol+U single point with band energies, 2 runs (30 atoms, 147 k-points, spin-polarised): 31 s (bands at 18 k-points) and 47 s (bands at 59 k-points) on 16 vCPUs (AMD EPYC).", "PBEsol+U DFPT permittivity and Born charges with their ground state (30 atoms, 108 k-points, further k-points of its own for the field's response, spin-polarised): 2.9 min on 16 vCPUs (AMD EPYC).", "phono3py and FourPhonon, phonon Boltzmann transport with three-phonon scattering and randomly sampled four-phonon processes, after a fit of force constants to given forces (30 atoms, 147 three-phonon q-points): 3.5 min on 16 vCPUs (AMD EPYC).", "Together these used 22 vCPU-hours."]}}